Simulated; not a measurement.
{"formula": "Cu2MnIn", "space_group": "Fm-3m", "property": "relaxed structure and ground state", "method": {"name": "r²SCAN", "program": "dft", "in_general": "The crystal is relaxed with density functional theory in a plane-wave PAW code, using r²SCAN, a meta-GGA functional, with spin. DFT starts from a learned potential's guess (PET-MAD or PET-OMat) where that lies near the starting structure, and from the starting structure too where the guess goes far. A few collinear magnetic orders are tried wherever a moment survives, and the relaxation keeps the starting symmetry unless such an order lowers it. All this is at 0 K, for perfectly ordered crystals, without zero-point energy, spin–orbit coupling, a Hubbard U or long-range dispersion forces.", "caveats": ["In our tests r²SCAN made most magnetic metals' net moments too large, a few by over half. A weak moment can be several times too large, and even a large one may not be real."]}, "notes": ["In our tests r²SCAN made most magnetic metals' net moments too large, a few by over half. A weak moment can be several times too large, and even a large one may not be real."], "structure": {"cell": {"a": 6.171}, "sites": [["Cu", "8c", 0.25, 0.25, 0.25], ["Mn", "4a", 0, 0, 0], ["In", "4b", 0.5, 0.5, 0.5]], "relaxed_in": "r²SCAN", "starting_structure": "a measured one from the Crystallography Open Database", "before_relaxation": {"space_group": "Fm-3m", "cell": {"a": 6.187}, "sites": [["Cu", "8c", 0.25, 0.25, 0.25], ["Mn", "4a", 0, 0, 0], ["In", "4b", 0.5, 0.5, 0.5]]}}, "values": {"volume_Å3_per_atom": 14.69, "density_g_per_cm3": 8.39, "formation_energy_eV_per_atom": -0.055, "cohesive_energy_eV_per_atom": 3.41, "band_gap_eV": 0.0, "magnetic_order": "ferromagnetic", "net_spin_moment_μB_per_formula_unit": 4.02, "largest_atomic_spin_moment_μB": 3.98}, "measured": ["Measured at an unlisted temperature: a = 6.187 Å (Physica Status Solidi, Sectio A: Applied Research 3, 959, 1970; COD 1524976). The relaxed volume is 0.8% smaller."], "notes_on_the_results": {"notes": ["Relaxed Cu₂MnIn: space group Fm-3m, 4 atoms in the primitive cell, 14.69 Å³ per atom, 8.39 g/cm³", "Neighbours: Cu has 4 Mn at 2.67 Å, 4 In at 2.67 Å and 6 Cu at 3.09 Å. Mn has 8 Cu at 2.67 Å and 6 In at 3.09 Å. In has 8 Cu at 2.67 Å and 6 Mn at 3.09 Å.", "Formation energy: −0.055 eV per atom, from fcc Cu (space group Fm-3m), antiferromagnetic δ-Mn (space group Im-3m, lower in r²SCAN than its usual form) and tetragonal In (space group I4/mmm).", "Magnetism: ferromagnetic, with a net moment of 4.02 μB per formula unit (μ₀M = 0.798 T). The moments within atomic spheres, whose radii are about 0.4 of each atom's shortest bond and so grow with it, are Mn 3.98, In −0.04 μB.", "This is the lowest state found from five collinear starts. On the structure relaxed from parallel spins, rougher runs with fewer k-points give the states these energies in meV per Mn, by the share of Mn–Mn pairs that are opposed: parallel, 0; 1/3 at 4.36 Å and 1/3 at 6.17 Å, +66; 2/3 at 4.36 Å and none at 6.17 Å, +78; 2/3 at 4.36 Å and 1/3 at 6.17 Å, +144. With each relaxed and with the full k-points, the best other state lies 54 meV per Mn higher. The list leaves out further states, from +146 up.", "Band gap (r²SCAN): none, so it is a metal. The density of states at the Fermi level, averaged over about 0.1 eV, is 0.34 per eV per atom. Its spin polarisation is 23%, in favour of the minority spin."]}, "run_times": {"this_calculation": ["r²SCAN single point, 7 runs (spin-polarised): from 5 s (4 atoms, 6×6×6 k-mesh) to 19 s (8 atoms, 720 k-points) on 4 vCPUs (AMD EPYC), summing to 83 s.", "r²SCAN relaxation (4 atoms, 9×9×9 k-mesh, spin-polarised, 5 steps): 9 s on 4 vCPUs (AMD EPYC).", "r²SCAN relaxation, 2 runs (spin-polarised): 7 s (4 atoms, 15×15×15 k-mesh, 2 steps) and 8 s (8 atoms, 360 k-points, 5 steps) on 16 vCPUs (Intel Xeon).", "r²SCAN single point with band energies (4 atoms, 15×15×15 k-mesh, bands at 132 k-points, spin-polarised): 11 s on 4 vCPUs (AMD EPYC).", "Together these used 11 vCPU-minutes."]}}